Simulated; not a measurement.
{"formula": "La3ZnAlS7", "space_group": "P6_3", "property": "Seebeck coefficient against doping and temperature", "of": {"carriers": "electrons"}, "method": {"name": "Boltzmann equation at a constant relaxation time, on r²SCAN's bands with spin–orbit coupling", "program": "The DFT code and BoltzTraP2 26.3.1", "known_error": "In our only tests with gaps over 1 eV in r²SCAN, on three oxides and TiCoSb, whose gaps reach 2.2 eV, it fell short of all 14 measured coefficients, typically by a third. Our checks add no k-points between the lines that a note describes, so a value can occasionally be off by several times what they show, above all where many bands cross near an edge, as in a supercell."}, "notes": ["Each mass is that of one parabolic band with as many electrons and the same conductivity or Seebeck coefficient.", "The values without an axis are for grains of all orientations side by side.", "While one sign of carrier conducts, the coefficient depends on how the relaxation time changes with energy, and not on its length. The second set of values has scattering in proportion to the density of states, which in doped crystals missed measurements by more, nearly always falling short, and sometimes had the wrong sign.", "The highest power factor is sought among the dopings of 10¹⁷ to 10²¹ per cm³ that give the coefficient the carriers' own sign, and leave the Fermi level within 0.5 eV of the gap.", "Doping only moves the Fermi level in the static crystal's bands, which is crude at 10²¹ per cm³. Phonon drag and polarons are left out, and whether the crystal can be so doped or so heated isn't calculated.", "The remaining notes are on the crystal's structure and ground state.", "The gap in r²SCAN is typically 20 to 30% too narrow, by our tests."], "caution": "The crystal's structure or ground state is in some doubt; see the notes after the results.", "values": {"net_doping_per_cm3": [1e+18, 1e+19, 1e+20, 1e+21], "seebeck_coefficient_microvolt_per_K": {"300 K": [-582, -384, -191, -40], "600 K": [-657, -459, -262, -87], "900 K": [-701, -503, -306, -119]}, "seebeck_coefficient_with_scattering_by_density_of_states_microvolt_per_K": {"300 K": [-542, -345, -153, null], "600 K": [-615, -416, -220, -47], "900 K": [-660, -462, -265, -79]}, "seebeck_coefficient_by_axis_microvolt_per_K": {"a": {"300 K": [-574, -376, -183, -9], "600 K": [-635, -437, -239, -45], "900 K": [-672, -474, -276, -81]}, "c": {"300 K": [-630, -432, -239, -107], "600 K": [-733, -535, -339, -150], "900 K": [-766, -567, -369, -167]}}, "conductivity_over_relaxation_time_1e18_per_ohm_m_s": {"300 K": [0.024, 0.24, 2.3, 15], "600 K": [0.018, 0.18, 1.8, 13], "900 K": [0.014, 0.14, 1.4, 10]}, "conductivity_over_relaxation_time_by_axis_1e18_per_ohm_m_s": {"a": {"300 K": [0.031, 0.31, 2.9, 15], "600 K": [0.022, 0.21, 2.0, 11], "900 K": [0.014, 0.14, 1.4, 8.8]}, "c": {"300 K": [0.0093, 0.094, 1.0, 14], "600 K": [0.012, 0.12, 1.3, 15], "900 K": [0.013, 0.13, 1.3, 14]}}, "fermi_level_above_the_conduction_band_bottom_eV": {"300 K": [-0.12, -0.06, 0.01, 0.15], "600 K": [-0.29, -0.17, -0.04, 0.13], "900 K": [-0.48, -0.3, -0.12, 0.1]}, "conductivity_mass_in_electron_masses": {"300 K": [1.2, 1.2, 1.2, 1.9], "600 K": [1.5, 1.5, 1.6, 2.2], "900 K": [2.0, 2.0, 2.1, 2.7]}, "seebeck_mass_in_electron_masses": {"300 K": [2.0, 2.0, 1.9, 1.3], "600 K": [1.8, 1.8, 1.7, 1.5], "900 K": [1.7, 1.7, 1.6, 1.5]}, "highest_power_factor_over_relaxation_time_1e10_W_per_m_K2_s": {"300 K": 8.5, "600 K": 15, "900 K": 18}, "doping_at_that_power_factor_per_cm3": {"300 K": 1e+20, "600 K": 3e+20, "900 K": 4e+20}, "seebeck_coefficient_at_that_power_factor_microvolt_per_K": {"300 K": -164, "600 K": -178, "900 K": -184}, "gap_of_these_bands_eV": 2.67}, "structure": {"cell": {"a": 10.277, "c": 6.118}, "sites": [["La", "6c", 0.1377, 0.3752, 0], ["Zn", "2a", 0, 0, 0.0635], ["Al", "2b", "1/3", "2/3", 0.4189], ["S", "2b", "1/3", "2/3", 0.7827], ["S", "6c", 0.0927, 0.2486, 0.5334], ["S", "6c", 0.1037, 0.5831, 0.2723]], "relaxed_in": "r²SCAN", "starting_structure": "a calculated one from the Materials Project"}, "ground_state": {"method": "r²SCAN", "program": "dft", "energy_above_hull_meV_per_atom": 7, "magnetic_order": "none"}, "notes_on_the_results": {"notes": ["The bands have a gap of 2.67 eV, against a gap of 2.72 eV without spin–orbit coupling. r²SCAN puts empty f bands too low and filled ones too high, so these results would be unreliable if the narrow f bands of La lay near a band edge, which this calculation doesn't tell.", "Within 0.3 eV of their bottom, the conduction bands have minima at K (2 valleys), at a point near k = (0, 0, 0.23) (2 valleys, 0.16 eV higher) and at a point near k = (0.5, 0, 0.15) (6 valleys, 0.20 eV higher). Here k is in the reciprocal axes of the conventional cell. Valleys with a barrier of under 15 meV between them count as one. Where two bands cross, the interpolation can make the crossing look like a valley.", "The sums count the calculated bands' states within 1.2 eV of the band edges, with BoltzTraP2's limit on the Fermi function's argument (fd._FD_XMAX) set to 60. For the second set, our script finds the mean squared velocity at each energy in bins of 0.005 meV, on up to eight randomly shifted k-meshes. Some of the higher conduction bands in that range were left out, which can make the values at 900 K slightly off.", "BoltzTraP2 interpolated the bands from 322 k-points that symmetry leaves distinct, and misses further points near the edges by about 2 meV. The crystal's lattice planes lie up to 8.9 Å apart, so each k-point near a band edge was put on a line of 16 across the zone, at right angles to those planes. As a check, the sums were repeated with lines of half as many, with other random shifts. That changes the given tables of Seebeck coefficients and conductivities by 5% or less, with a coefficient's size taken as at least 86 μV/K and at most 500. Any that it changes by over 5%, or doesn't give, is null, as is an axis's coefficient wherever its conductivity is. So is any mass or power factor that rests on one, or itself changes by over 10%, or whose best doping isn't settled.", "The remaining notes are on the crystal's structure and ground state.", "The crystal's relaxation moved far from the starting structure."]}, "run_times": {"this_property": ["r²SCAN+SOC single point with band energies, 3 runs (24 atoms, 36 k-points): from 31 s (bands at 3 k-points) to 2.7 min (bands at 85 k-points) on 16 vCPUs (AMD EPYC), summing to 4.0 min.", "r²SCAN+SOC single point with band energies, 2 runs (24 atoms, 36 k-points, bands at 130 k-points): 6.0 to 14 min each on 16 vCPUs (Intel Xeon).", "BoltzTraP2, band interpolation and Boltzmann transport, 2 runs (24 atoms, 74 bands): 43 s (105 irreducible k-points) and 44 s (322 irreducible k-points) on 4 vCPUs (AMD EPYC).", "BoltzTraP2, band interpolation and search for valleys (24 atoms, 74 bands, 68 irreducible k-points): 2 s on 4 vCPUs (Intel Xeon).", "Together these used 6.5 vCPU-hours."]}}